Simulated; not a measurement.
{"formula": "NiCoSe2", "space_group": "P-4m2", "property": "relaxed structure and formation energy", "method": {"name": "r²SCAN+rVV10", "program": "dft", "known_error": "On layered crystals in our tests, it missed measured formation enthalpies by 0.08 eV per atom and volumes by 1.9% on average. Its competing phases and elements may have used any of our builds. Put on one zero, their energies agreed within 0.13 meV per atom in nine of ten, but about one magnetic run in fifty ended in another state."}, "notes": ["A learned potential took the relaxation's first steps, and DFT finished it. No distortion of lower symmetry was looked for, except any that an order of spins or orbitals brings, so the crystal may be unstable against one.", "The hull is built from a list of measured and predicted phases of these elements, in the same method. Most of those were relaxed by a learned potential and then loosely by DFT, which in a few left the potential's cell as it was.", "In our tests the cohesive energies of 22 transition metals missed by 0.4 eV per atom on average, and a compound carries its elements' errors in proportion.", "The states at the Fermi level are averaged over about 0.1 eV.", "The formation energy is relative to ferromagnetic fcc Ni, ferromagnetic fcc Co (lower in r²SCAN+rVV10 than its usual form) and trigonal Se.", "Without a U, r²SCAN+rVV10 can turn an insulating sulfide or selenide with moments into a metal, as r²SCAN did GaV₄S₈ in our tests, though most such metals had no gap in HSE06 either.", "r²SCAN+rVV10 can give a metal moments that are too large, or that the real one lacks, and can choose the wrong order."], "structure": {"cell": {"a": 3.699, "c": 5.36}, "sites": [["Ni", "1a", 0, 0, 0], ["Co", "1b", 0.5, 0.5, 0], ["Se", "2g", 0, 0.5, 0.2656]], "relaxed_in": "r²SCAN+rVV10", "before_relaxation": {"source": "a calculated one from the Alexandria database", "space_group": "P-4m2", "cell": {"a": 3.711, "c": 5.624}, "sites": [["Ni", "1a", 0, 0, 0], ["Co", "1b", 0.5, 0.5, 0], ["Se", "2g", 0, 0.5, 0.2557]]}}, "values": {"formation_energy_eV_per_atom": -0.255, "energy_above_hull_meV_per_atom": 88, "cohesive_energy_eV_per_atom": 4.08, "band_gap_eV": 0.0, "states_at_fermi_level_per_eV_per_atom": 0.57, "unenhanced_sommerfeld_coefficient_mJ_per_K2_per_mol_of_atoms": 1.35, "density_g_per_cm3": 6.24, "volume_Å3_per_atom": 18.33, "magnetic_order": "ferrimagnetic", "kind_of_order_is_decided_in_this_method": true, "net_moment_μB_per_formula_unit": 0.08, "dimensions_of_bonding": 2, "is_polar": false, "nearest_neighbours_Å": {"Co–Se": 2.33, "Ni–Se": 2.33}, "neighbours": {"Ni": "4 Se at 2.33 Å and 4 Co at 2.62 Å [NiSe₄ tetrahedron, angles 105 to 112°]", "Co": "4 Se at 2.33 Å and 4 Ni at 2.62 Å [CoSe₄ tetrahedron, angles 105 to 112°]", "Se": "2 Ni at 2.33 Å and 2 Co at 2.33 Å"}, "shortest_distances_of_other_pairs_Å": {"Ni–Ni": 3.7, "Co–Co": 3.7}, "lowest_mixture_of_other_formulas": [{"formula": "Ni3Co3Se8", "space_group": "R-3m", "share_of_atoms": 0.778, "formation_energy_eV_per_atom": -0.386, "structure_is_from": "Alexandria"}, {"formula": "Co3Ni", "space_group": "P6_3/mmc", "share_of_atoms": 0.111, "formation_energy_eV_per_atom": -0.023, "structure_is_from": "the Materials Project"}, {"formula": "NiSe", "space_group": "P6_3/mmc", "share_of_atoms": 0.111, "formation_energy_eV_per_atom": -0.36, "structure_is_from": "the Materials Project"}], "energy_above_that_mixture_meV_per_atom": 88}, "notes_on_the_results": {"notes": ["Through its 4 Se, Ni shares edges with 4 Co, and corners with 4 Ni (Ni–Se–Ni 105°). Through its 4 Se, Co shares edges with 4 Ni, and corners with 4 Co (Co–Se–Co 105°).", "The strongest bonds, judged by their lengths, form layers, and the shortest contact between those is Se–Se at 3.63 Å.", "Another structure of this formula, one from the Materials Project in space group P-3m1, lies 18 meV per atom below the crystal. That structure has a formation energy of −0.272 eV per atom and 16.4 Å³ per atom, and is listed with 4 atoms in its primitive cell. On its own mesh of k-points, that structure's gap is zero in r²SCAN+rVV10 (a full calculation may find another magnetic order, and a gap that differs by about 1 eV)."]}, "run_times": {"relaxation_and_ground_state": ["The learned potential PET-OMat, first guess at the structure, which DFT may not use (4 atoms): 11 s on 4 vCPUs (AMD EPYC).", "r²SCAN+rVV10 single point, 21 runs: from 5 s (4 atoms, 150 k-points, spin-polarised) to 59 s (8 atoms, 250 k-points, spin-polarised, light settings) on 4 vCPUs (Intel Xeon), summing to 6.9 min.", "r²SCAN+rVV10 single point, 8 runs (spin-polarised): from 7 s (8 atoms, 320 k-points, light settings) to 52 s (8 atoms, 600 k-points) on 16 vCPUs (Intel Xeon), summing to 2.6 min.", "r²SCAN+rVV10 relaxation (4 atoms, 490 k-points, spin-polarised, 7 steps): 26 s on 4 vCPUs (Intel Xeon).", "r²SCAN+rVV10 relaxation, 3 runs (spin-polarised): from 27 s (4 atoms, 2,916 k-points, 6 steps) to 6.5 min (16 atoms, 768 k-points, 5 steps) on 16 vCPUs (Intel Xeon), summing to 8.8 min.", "r²SCAN+rVV10 single point with band energies (8 atoms, 600 k-points, bands at 153 k-points, spin-polarised): 96 s on 16 vCPUs (Intel Xeon).", "Together these used 4.0 vCPU-hours."]}}